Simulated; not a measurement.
{"series": "infrared bands: dissociative adsorption, as the reaction changes (crystal: Si; face: (111); cover of the other sites: H; at two neighbouring top atoms (bare Si and bare Si))", "what_changes": "the reaction", "about": "These values are gathered from the members' own records, and the series may have further members that aren't given here. A pair of members is compared in the methods that have both. The methods disagree on it if two put it in opposite orders, each by more than any stated margin, and it's otherwise too close to tell if one is within that margin. Signs are counted likewise. A percentage is null where the mean size is within the margin. Agreement between methods doesn't show that they're right.", "quantities": [{"quantity": "the harmonic wavenumber of the mean M–H stretch of MH₂, after the step, in cm⁻¹", "methods_and_checks": ["Plane-wave PAW DFT on slabs in VASP 6.6.1, with each method's force constants at its own minimum, for the atoms around the named group alone. In the quantity's name, M stands for an added group's central atom, A for one of the face's own atoms other than C, N, O or a chalcogen, and Hal for a halogen. A mean is over r²SCAN+rVV10's modes of that motion, by our code's assignment, whatever their phase or intensity, so neither it nor a highest mode need be where a member's band peaks. The other methods' modes are matched to those. Anharmonicity, which these values lack, lowers a stretch of H by about 4%, or more if it's hydrogen-bonded. Against 31 measured bands of groups on semiconductors, r²SCAN+rVV10's wavenumbers (with anharmonicity for stretches of H, and otherwise harmonic) are a median 0.6% off, or 12 cm⁻¹, with 12 too high. 30 are within 6%, and the worst is 7% off. Of 23 differences of 20 cm⁻¹ or more between like bands, 23 have the right sign, and their median error is 30%. That passed our marks, which were a median of 2.5%, nine in ten within 6%, four signs in five, and differences to 50%."], "members": [{"member": "BH₃(g) → BH₂* + H*", "note": "Here it's the mean B–H stretch of BH₂ on Si.", "r²SCAN+rVV10": 2604.0, "rev-vdW-DF2": 2543.0}, {"member": "PH₃(g) → PH₂* + H*", "note": "Here it's the mean P–H stretch of PH₂ on Si.", "r²SCAN+rVV10": 2368.0, "rev-vdW-DF2": 2278.0, "PBEsol": 2296.0}, {"member": "SiH₂Cl₂(g) → SiH₂Cl* + Cl*", "note": "Here it's the mean Si–H stretch of SiH₂ on Cl and Si.", "r²SCAN+rVV10": 2215.0, "rev-vdW-DF2": 2141.0, "PBEsol": 2141.0}, {"member": "Si₂H₆(g) → Si₂H₅* + H*", "note": "Here it's the mean Si–H stretch of SiH₂ on two Si.", "r²SCAN+rVV10": 2178.0, "rev-vdW-DF2": 2109.0, "PBEsol": 2114.0}], "agreement": {"margin": 10.0, "all methods": {"on_each_member's_sign": {"agree": 4, "disagree": 0}, "on_each_pair's_order": {"agree": 6, "disagree": 0}}, "rev-vdW-DF2 against r²SCAN+rVV10": {"on_each_member's_sign": {"agree": 4, "disagree": 0}, "on_each_pair's_order": {"agree": 6, "disagree": 0}, "mean_difference": -73.5, "mean_absolute_difference_as_percent_of_the_mean_size": 3.1, "mean_absolute_difference_in_changes_between_members_as_percent_of_their_mean_size": 6.4}, "PBEsol against r²SCAN+rVV10": {"on_each_member's_sign": {"agree": 3, "disagree": 0}, "on_each_pair's_order": {"agree": 3, "disagree": 0}, "mean_difference": -70.0, "mean_absolute_difference_as_percent_of_the_mean_size": 3.1, "mean_absolute_difference_in_changes_between_members_as_percent_of_their_mean_size": 5.3}}}, {"quantity": "the harmonic wavenumber of the mean A–H stretch of AH, after the step, in cm⁻¹", "methods_and_checks": ["Plane-wave PAW DFT on slabs in VASP 6.6.1, with each method's force constants at its own minimum, for the atoms around the named group alone. In the quantity's name, M stands for an added group's central atom, A for one of the face's own atoms other than C, N, O or a chalcogen, and Hal for a halogen. A mean is over r²SCAN+rVV10's modes of that motion, by our code's assignment, whatever their phase or intensity, so neither it nor a highest mode need be where a member's band peaks. The other methods' modes are matched to those. Anharmonicity, which these values lack, lowers a stretch of H by about 4%, or more if it's hydrogen-bonded. Against 31 measured bands of groups on semiconductors, r²SCAN+rVV10's wavenumbers (with anharmonicity for stretches of H, and otherwise harmonic) are a median 0.6% off, or 12 cm⁻¹, with 12 too high. 30 are within 6%, and the worst is 7% off. Of 23 differences of 20 cm⁻¹ or more between like bands, 23 have the right sign, and their median error is 30%. That passed our marks, which were a median of 2.5%, nine in ten within 6%, four signs in five, and differences to 50%."], "members": [{"member": "BH₃(g) → BH₂* + H*", "note": "Here it's the mean Si–H stretch of SiH on three Si.", "r²SCAN+rVV10": 2149.0, "rev-vdW-DF2": 2073.0}, {"member": "GeH₄(g) → GeH₃* + H*", "note": "Here it's the mean Si–H stretch of SiH on three Si.", "r²SCAN+rVV10": 2149.0, "rev-vdW-DF2": 2071.0, "PBEsol": 2087.0}, {"member": "PH₃(g) → PH₂* + H*", "note": "Here it's the mean Si–H stretch of SiH on three Si.", "r²SCAN+rVV10": 2150.0, "rev-vdW-DF2": 2072.0, "PBEsol": 2089.0}, {"member": "SiH₄(g) → SiH₃* + H*", "note": "Here it's the mean Si–H stretch of SiH on three Si.", "r²SCAN+rVV10": 2145.0, "rev-vdW-DF2": 2068.0, "PBEsol": 2085.0}, {"member": "Si₂H₆(g) → Si₂H₅* + H*", "note": "Here it's the mean Si–H stretch of SiH on three Si.", "r²SCAN+rVV10": 2141.0, "rev-vdW-DF2": 2067.0, "PBEsol": 2084.0}], "agreement": {"margin": 10.0, "all methods": {"on_each_member's_sign": {"agree": 5, "disagree": 0}, "on_each_pair's_order": {"agree": 0, "disagree": 0, "too_close_to_tell": 10}}, "rev-vdW-DF2 against r²SCAN+rVV10": {"on_each_member's_sign": {"agree": 5, "disagree": 0}, "on_each_pair's_order": {"agree": 0, "disagree": 0, "too_close_to_tell": 10}, "mean_difference": -76.6, "mean_absolute_difference_as_percent_of_the_mean_size": 3.6, "mean_absolute_difference_in_changes_between_members_as_percent_of_their_mean_size": null}, "PBEsol against r²SCAN+rVV10": {"on_each_member's_sign": {"agree": 4, "disagree": 0}, "on_each_pair's_order": {"agree": 0, "disagree": 0, "too_close_to_tell": 6}, "mean_difference": -60.0, "mean_absolute_difference_as_percent_of_the_mean_size": 2.8, "mean_absolute_difference_in_changes_between_members_as_percent_of_their_mean_size": null}}}, {"quantity": "the harmonic wavenumber of the highest heavy-atom stretch of MH₂, after the step, in cm⁻¹", "methods_and_checks": ["Plane-wave PAW DFT on slabs in VASP 6.6.1, with each method's force constants at its own minimum, for the atoms around the named group alone. In the quantity's name, M stands for an added group's central atom, A for one of the face's own atoms other than C, N, O or a chalcogen, and Hal for a halogen. A mean is over r²SCAN+rVV10's modes of that motion, by our code's assignment, whatever their phase or intensity, so neither it nor a highest mode need be where a member's band peaks. The other methods' modes are matched to those. Anharmonicity, which these values lack, lowers a stretch of H by about 4%, or more if it's hydrogen-bonded. Against 31 measured bands of groups on semiconductors, r²SCAN+rVV10's wavenumbers (with anharmonicity for stretches of H, and otherwise harmonic) are a median 0.6% off, or 12 cm⁻¹, with 12 too high. 30 are within 6%, and the worst is 7% off. Of 23 differences of 20 cm⁻¹ or more between like bands, 23 have the right sign, and their median error is 30%. That passed our marks, which were a median of 2.5%, nine in ten within 6%, four signs in five, and differences to 50%."], "members": [{"member": "BH₃(g) → BH₂* + H*", "note": "Here it's the highest heavy-atom stretch of BH₂ on Si.", "r²SCAN+rVV10": 657.0, "rev-vdW-DF2": 642.0}, {"member": "PH₃(g) → PH₂* + H*", "note": "Here it's the highest heavy-atom stretch of PH₂ on Si.", "r²SCAN+rVV10": 460.0, "rev-vdW-DF2": 443.0, "PBEsol": 452.0}], "agreement": {"margin": 10.0, "all methods": {"on_each_member's_sign": {"agree": 2, "disagree": 0}, "on_each_pair's_order": {"agree": 1, "disagree": 0}}, "rev-vdW-DF2 against r²SCAN+rVV10": {"on_each_member's_sign": {"agree": 2, "disagree": 0}, "on_each_pair's_order": {"agree": 1, "disagree": 0}, "mean_difference": -16.0, "mean_absolute_difference_as_percent_of_the_mean_size": 2.9, "mean_absolute_difference_in_changes_between_members_as_percent_of_their_mean_size": 1.0}}}, {"quantity": "the harmonic wavenumber of the mean scissor of MH₂, after the step, in cm⁻¹", "methods_and_checks": ["Plane-wave PAW DFT on slabs in VASP 6.6.1, with each method's force constants at its own minimum, for the atoms around the named group alone. In the quantity's name, M stands for an added group's central atom, A for one of the face's own atoms other than C, N, O or a chalcogen, and Hal for a halogen. A mean is over r²SCAN+rVV10's modes of that motion, by our code's assignment, whatever their phase or intensity, so neither it nor a highest mode need be where a member's band peaks. The other methods' modes are matched to those. Anharmonicity, which these values lack, lowers a stretch of H by about 4%, or more if it's hydrogen-bonded. Against 31 measured bands of groups on semiconductors, r²SCAN+rVV10's wavenumbers (with anharmonicity for stretches of H, and otherwise harmonic) are a median 0.6% off, or 12 cm⁻¹, with 12 too high. 30 are within 6%, and the worst is 7% off. Of 23 differences of 20 cm⁻¹ or more between like bands, 23 have the right sign, and their median error is 30%. That passed our marks, which were a median of 2.5%, nine in ten within 6%, four signs in five, and differences to 50%."], "members": [{"member": "BH₃(g) → BH₂* + H*", "note": "Here it's the mean scissor of BH₂ on Si.", "r²SCAN+rVV10": 1132.0, "rev-vdW-DF2": 1104.0}, {"member": "PH₃(g) → PH₂* + H*", "note": "Here it's the mean scissor of PH₂ on Si.", "r²SCAN+rVV10": 1075.0, "rev-vdW-DF2": 1044.0, "PBEsol": 1021.0}, {"member": "SiH₂Cl₂(g) → SiH₂Cl* + Cl*", "note": "Here it's the mean scissor of SiH₂ on Cl and Si.", "r²SCAN+rVV10": 928.0, "rev-vdW-DF2": 894.0, "PBEsol": 872.0}, {"member": "Si₂H₆(g) → Si₂H₅* + H*", "note": "Here it's the mean scissor of SiH₂ on two Si.", "r²SCAN+rVV10": 911.0, "rev-vdW-DF2": 881.0, "PBEsol": 860.0}], "agreement": {"margin": 10.0, "all methods": {"on_each_member's_sign": {"agree": 4, "disagree": 0}, "on_each_pair's_order": {"agree": 6, "disagree": 0}}, "rev-vdW-DF2 against r²SCAN+rVV10": {"on_each_member's_sign": {"agree": 4, "disagree": 0}, "on_each_pair's_order": {"agree": 6, "disagree": 0}, "mean_difference": -30.8, "mean_absolute_difference_as_percent_of_the_mean_size": 3.0, "mean_absolute_difference_in_changes_between_members_as_percent_of_their_mean_size": 2.3}, "PBEsol against r²SCAN+rVV10": {"on_each_member's_sign": {"agree": 3, "disagree": 0}, "on_each_pair's_order": {"agree": 3, "disagree": 0}, "mean_difference": -53.7, "mean_absolute_difference_as_percent_of_the_mean_size": 5.5, "mean_absolute_difference_in_changes_between_members_as_percent_of_their_mean_size": 3.0}}}, {"quantity": "the harmonic wavenumber of the mean umbrella of MH₃, after the step, in cm⁻¹", "methods_and_checks": ["Plane-wave PAW DFT on slabs in VASP 6.6.1, with each method's force constants at its own minimum, for the atoms around the named group alone. In the quantity's name, M stands for an added group's central atom, A for one of the face's own atoms other than C, N, O or a chalcogen, and Hal for a halogen. A mean is over r²SCAN+rVV10's modes of that motion, by our code's assignment, whatever their phase or intensity, so neither it nor a highest mode need be where a member's band peaks. The other methods' modes are matched to those. Anharmonicity, which these values lack, lowers a stretch of H by about 4%, or more if it's hydrogen-bonded. Against 31 measured bands of groups on semiconductors, r²SCAN+rVV10's wavenumbers (with anharmonicity for stretches of H, and otherwise harmonic) are a median 0.6% off, or 12 cm⁻¹, with 12 too high. 30 are within 6%, and the worst is 7% off. Of 23 differences of 20 cm⁻¹ or more between like bands, 23 have the right sign, and their median error is 30%. That passed our marks, which were a median of 2.5%, nine in ten within 6%, four signs in five, and differences to 50%."], "members": [{"member": "B₂H₆(g) → BH₃* + BH₃(g)", "note": "Here it's the mean umbrella of BH₃ on Si.", "r²SCAN+rVV10": 942.0, "rev-vdW-DF2": 912.0}, {"member": "GeH₄(g) → GeH₃* + H*", "note": "Here it's the mean umbrella of GeH₃ on Si.", "r²SCAN+rVV10": 776.0, "rev-vdW-DF2": 748.0, "PBEsol": 734.0}, {"member": "Ge₂H₆(g) → GeH₃* + GeH₃*", "note": "Here it's the mean umbrella of GeH₃ on Si. Its own record lists a doubt.", "r²SCAN+rVV10": 771.0, "rev-vdW-DF2": 747.0, "PBEsol": 732.0}, {"member": "SiH₄(g) → SiH₃* + H*", "note": "Here it's the mean umbrella of SiH₃ on Si.", "r²SCAN+rVV10": 860.0, "rev-vdW-DF2": 833.0, "PBEsol": 804.0}, {"member": "Si₂H₆(g) → SiH₃* + SiH₃*", "note": "Here it's the mean umbrella of SiH₃ on Si.", "r²SCAN+rVV10": 859.0, "rev-vdW-DF2": 831.0, "PBEsol": 803.0}, {"member": "Si₂H₆(g) → Si₂H₅* + H*", "note": "Here it's the mean umbrella of SiH₃ on Si.", "r²SCAN+rVV10": 866.0, "rev-vdW-DF2": 839.0, "PBEsol": 813.0}], "agreement": {"margin": 10.0, "all methods": {"on_each_member's_sign": {"agree": 6, "disagree": 0}, "on_each_pair's_order": {"agree": 11, "disagree": 0, "too_close_to_tell": 4}}, "rev-vdW-DF2 against r²SCAN+rVV10": {"on_each_member's_sign": {"agree": 6, "disagree": 0}, "on_each_pair's_order": {"agree": 11, "disagree": 0, "too_close_to_tell": 4}, "mean_difference": -27.3, "mean_absolute_difference_as_percent_of_the_mean_size": 3.2, "mean_absolute_difference_in_changes_between_members_as_percent_of_their_mean_size": 3.0}, "PBEsol against r²SCAN+rVV10": {"on_each_member's_sign": {"agree": 5, "disagree": 0}, "on_each_pair's_order": {"agree": 6, "disagree": 0, "too_close_to_tell": 4}, "mean_difference": -49.2, "mean_absolute_difference_as_percent_of_the_mean_size": 6.0, "mean_absolute_difference_in_changes_between_members_as_percent_of_their_mean_size": 17.5}}}, {"quantity": "the harmonic wavenumber of the highest heavy-atom stretch of MH₃, after the step, in cm⁻¹", "methods_and_checks": ["Plane-wave PAW DFT on slabs in VASP 6.6.1, with each method's force constants at its own minimum, for the atoms around the named group alone. In the quantity's name, M stands for an added group's central atom, A for one of the face's own atoms other than C, N, O or a chalcogen, and Hal for a halogen. A mean is over r²SCAN+rVV10's modes of that motion, by our code's assignment, whatever their phase or intensity, so neither it nor a highest mode need be where a member's band peaks. The other methods' modes are matched to those. Anharmonicity, which these values lack, lowers a stretch of H by about 4%, or more if it's hydrogen-bonded. Against 31 measured bands of groups on semiconductors, r²SCAN+rVV10's wavenumbers (with anharmonicity for stretches of H, and otherwise harmonic) are a median 0.6% off, or 12 cm⁻¹, with 12 too high. 30 are within 6%, and the worst is 7% off. Of 23 differences of 20 cm⁻¹ or more between like bands, 23 have the right sign, and their median error is 30%. That passed our marks, which were a median of 2.5%, nine in ten within 6%, four signs in five, and differences to 50%."], "members": [{"member": "B₂H₆(g) → BH₃* + BH₃(g)", "note": "Here it's the highest heavy-atom stretch of BH₃ on Si.", "r²SCAN+rVV10": 531.0, "rev-vdW-DF2": 521.0}, {"member": "GeH₄(g) → GeH₃* + H*", "note": "Here it's the highest heavy-atom stretch of GeH₃ on Si.", "r²SCAN+rVV10": 405.0, "rev-vdW-DF2": 391.0, "PBEsol": 395.0}, {"member": "SiH₄(g) → SiH₃* + H*", "note": "Here it's the highest heavy-atom stretch of SiH₃ on Si.", "r²SCAN+rVV10": 458.0, "rev-vdW-DF2": 444.0, "PBEsol": 447.0}, {"member": "Si₂H₆(g) → SiH₃* + SiH₃*", "note": "Here it's the highest heavy-atom stretch of SiH₃ on Si.", "r²SCAN+rVV10": 457.0, "rev-vdW-DF2": 443.0, "PBEsol": 447.0}], "agreement": {"margin": 10.0, "all methods": {"on_each_member's_sign": {"agree": 4, "disagree": 0}, "on_each_pair's_order": {"agree": 5, "disagree": 0, "too_close_to_tell": 1}}, "rev-vdW-DF2 against r²SCAN+rVV10": {"on_each_member's_sign": {"agree": 4, "disagree": 0}, "on_each_pair's_order": {"agree": 5, "disagree": 0, "too_close_to_tell": 1}, "mean_difference": -13.0, "mean_absolute_difference_as_percent_of_the_mean_size": 2.8, "mean_absolute_difference_in_changes_between_members_as_percent_of_their_mean_size": 3.2}, "PBEsol against r²SCAN+rVV10": {"on_each_member's_sign": {"agree": 3, "disagree": 0}, "on_each_pair's_order": {"agree": 2, "disagree": 0, "too_close_to_tell": 1}, "mean_difference": -10.3, "mean_absolute_difference_as_percent_of_the_mean_size": 2.3, "mean_absolute_difference_in_changes_between_members_as_percent_of_their_mean_size": 1.9}}}, {"quantity": "the harmonic wavenumber of the mean M–H stretch of MH₃, after the step, in cm⁻¹", "methods_and_checks": ["Plane-wave PAW DFT on slabs in VASP 6.6.1, with each method's force constants at its own minimum, for the atoms around the named group alone. In the quantity's name, M stands for an added group's central atom, A for one of the face's own atoms other than C, N, O or a chalcogen, and Hal for a halogen. A mean is over r²SCAN+rVV10's modes of that motion, by our code's assignment, whatever their phase or intensity, so neither it nor a highest mode need be where a member's band peaks. The other methods' modes are matched to those. Anharmonicity, which these values lack, lowers a stretch of H by about 4%, or more if it's hydrogen-bonded. Against 31 measured bands of groups on semiconductors, r²SCAN+rVV10's wavenumbers (with anharmonicity for stretches of H, and otherwise harmonic) are a median 0.6% off, or 12 cm⁻¹, with 12 too high. 30 are within 6%, and the worst is 7% off. Of 23 differences of 20 cm⁻¹ or more between like bands, 23 have the right sign, and their median error is 30%. That passed our marks, which were a median of 2.5%, nine in ten within 6%, four signs in five, and differences to 50%."], "members": [{"member": "GeH₄(g) → GeH₃* + H*", "note": "Here it's the mean Ge–H stretch of GeH₃ on Si.", "r²SCAN+rVV10": 2133.0, "rev-vdW-DF2": 2056.0, "PBEsol": 2077.0}, {"member": "Ge₂H₆(g) → GeH₃* + GeH₃*", "note": "Here it's the mean Ge–H stretch of GeH₃ on Si. Its own record lists a doubt.", "r²SCAN+rVV10": 2135.0, "rev-vdW-DF2": 2058.0, "PBEsol": 2077.0}, {"member": "SiH₄(g) → SiH₃* + H*", "note": "Here it's the mean Si–H stretch of SiH₃ on Si.", "r²SCAN+rVV10": 2208.0, "rev-vdW-DF2": 2138.0, "PBEsol": 2143.0}, {"member": "Si₂H₆(g) → SiH₃* + SiH₃*", "note": "Here it's the mean Si–H stretch of SiH₃ on Si.", "r²SCAN+rVV10": 2208.0, "rev-vdW-DF2": 2138.0, "PBEsol": 2139.0}, {"member": "Si₂H₆(g) → Si₂H₅* + H*", "note": "Here it's the mean Si–H stretch of SiH₃ on Si.", "r²SCAN+rVV10": 2213.0, "rev-vdW-DF2": 2146.0, "PBEsol": 2148.0}], "agreement": {"margin": 10.0, "all methods": {"on_each_member's_sign": {"agree": 5, "disagree": 0}, "on_each_pair's_order": {"agree": 6, "disagree": 0, "too_close_to_tell": 4}}, "rev-vdW-DF2 against r²SCAN+rVV10": {"on_each_member's_sign": {"agree": 5, "disagree": 0}, "on_each_pair's_order": {"agree": 6, "disagree": 0, "too_close_to_tell": 4}, "mean_difference": -72.2, "mean_absolute_difference_as_percent_of_the_mean_size": 3.3, "mean_absolute_difference_in_changes_between_members_as_percent_of_their_mean_size": 11.6}, "PBEsol against r²SCAN+rVV10": {"on_each_member's_sign": {"agree": 5, "disagree": 0}, "on_each_pair's_order": {"agree": 6, "disagree": 0, "too_close_to_tell": 4}, "mean_difference": -62.6, "mean_absolute_difference_as_percent_of_the_mean_size": 2.9, "mean_absolute_difference_in_changes_between_members_as_percent_of_their_mean_size": 14.2}}}, {"quantity": "the harmonic wavenumber of the mean M–H stretch of MH, after the step, in cm⁻¹", "methods_and_checks": ["Plane-wave PAW DFT on slabs in VASP 6.6.1, with each method's force constants at its own minimum, for the atoms around the named group alone. In the quantity's name, M stands for an added group's central atom, A for one of the face's own atoms other than C, N, O or a chalcogen, and Hal for a halogen. A mean is over r²SCAN+rVV10's modes of that motion, by our code's assignment, whatever their phase or intensity, so neither it nor a highest mode need be where a member's band peaks. The other methods' modes are matched to those. Anharmonicity, which these values lack, lowers a stretch of H by about 4%, or more if it's hydrogen-bonded. Against 31 measured bands of groups on semiconductors, r²SCAN+rVV10's wavenumbers (with anharmonicity for stretches of H, and otherwise harmonic) are a median 0.6% off, or 12 cm⁻¹, with 12 too high. 30 are within 6%, and the worst is 7% off. Of 23 differences of 20 cm⁻¹ or more between like bands, 23 have the right sign, and their median error is 30%. That passed our marks, which were a median of 2.5%, nine in ten within 6%, four signs in five, and differences to 50%."], "members": [{"member": "SiHCl₃(g) → SiHCl₂* + Cl*", "note": "Here it's the mean Si–H stretch of SiH on two Cl and Si.", "r²SCAN+rVV10": 2225.0, "rev-vdW-DF2": 2149.0, "PBEsol": 2146.0}, {"member": "SiH₂Cl₂(g) → SiHCl₂* + H*", "note": "Here it's the mean Si–H stretch of SiH on two Cl and Si.", "r²SCAN+rVV10": 2221.0, "rev-vdW-DF2": 2146.0, "PBEsol": 2147.0}], "agreement": {"margin": 10.0, "all methods": {"on_each_member's_sign": {"agree": 2, "disagree": 0}, "on_each_pair's_order": {"agree": 0, "disagree": 0, "too_close_to_tell": 1}}, "rev-vdW-DF2 against r²SCAN+rVV10": {"on_each_member's_sign": {"agree": 2, "disagree": 0}, "on_each_pair's_order": {"agree": 0, "disagree": 0, "too_close_to_tell": 1}, "mean_difference": -75.5, "mean_absolute_difference_as_percent_of_the_mean_size": 3.4, "mean_absolute_difference_in_changes_between_members_as_percent_of_their_mean_size": null}, "PBEsol against r²SCAN+rVV10": {"on_each_member's_sign": {"agree": 2, "disagree": 0}, "on_each_pair's_order": {"agree": 0, "disagree": 0, "too_close_to_tell": 1}, "mean_difference": -76.5, "mean_absolute_difference_as_percent_of_the_mean_size": 3.4, "mean_absolute_difference_in_changes_between_members_as_percent_of_their_mean_size": null}}}, {"quantity": "the harmonic wavenumber of the highest heavy-atom stretch of Hal on A, after the step, in cm⁻¹", "methods_and_checks": ["Plane-wave PAW DFT on slabs in VASP 6.6.1, with each method's force constants at its own minimum, for the atoms around the named group alone. In the quantity's name, M stands for an added group's central atom, A for one of the face's own atoms other than C, N, O or a chalcogen, and Hal for a halogen. A mean is over r²SCAN+rVV10's modes of that motion, by our code's assignment, whatever their phase or intensity, so neither it nor a highest mode need be where a member's band peaks. The other methods' modes are matched to those. Anharmonicity, which these values lack, lowers a stretch of H by about 4%, or more if it's hydrogen-bonded. Against 31 measured bands of groups on semiconductors, r²SCAN+rVV10's wavenumbers (with anharmonicity for stretches of H, and otherwise harmonic) are a median 0.6% off, or 12 cm⁻¹, with 12 too high. 30 are within 6%, and the worst is 7% off. Of 23 differences of 20 cm⁻¹ or more between like bands, 23 have the right sign, and their median error is 30%. That passed our marks, which were a median of 2.5%, nine in ten within 6%, four signs in five, and differences to 50%."], "members": [{"member": "SiHCl₃(g) → SiHCl₂* + Cl*", "note": "Here it's the highest heavy-atom stretch of Cl on Si.", "r²SCAN+rVV10": 516.0, "rev-vdW-DF2": 495.0, "PBEsol": 509.0}, {"member": "SiH₂Cl₂(g) → SiH₂Cl* + Cl*", "note": "Here it's the highest heavy-atom stretch of Cl on Si.", "r²SCAN+rVV10": 513.0, "rev-vdW-DF2": 491.0, "PBEsol": 506.0}], "agreement": {"margin": 10.0, "all methods": {"on_each_member's_sign": {"agree": 2, "disagree": 0}, "on_each_pair's_order": {"agree": 0, "disagree": 0, "too_close_to_tell": 1}}, "rev-vdW-DF2 against r²SCAN+rVV10": {"on_each_member's_sign": {"agree": 2, "disagree": 0}, "on_each_pair's_order": {"agree": 0, "disagree": 0, "too_close_to_tell": 1}, "mean_difference": -21.5, "mean_absolute_difference_as_percent_of_the_mean_size": 4.2, "mean_absolute_difference_in_changes_between_members_as_percent_of_their_mean_size": null}, "PBEsol against r²SCAN+rVV10": {"on_each_member's_sign": {"agree": 2, "disagree": 0}, "on_each_pair's_order": {"agree": 0, "disagree": 0, "too_close_to_tell": 1}, "mean_difference": -7.0, "mean_absolute_difference_as_percent_of_the_mean_size": 1.4, "mean_absolute_difference_in_changes_between_members_as_percent_of_their_mean_size": null}}}, {"quantity": "the harmonic wavenumber of the highest heavy-atom stretch of Hal on M, after the step, in cm⁻¹", "methods_and_checks": ["Plane-wave PAW DFT on slabs in VASP 6.6.1, with each method's force constants at its own minimum, for the atoms around the named group alone. In the quantity's name, M stands for an added group's central atom, A for one of the face's own atoms other than C, N, O or a chalcogen, and Hal for a halogen. A mean is over r²SCAN+rVV10's modes of that motion, by our code's assignment, whatever their phase or intensity, so neither it nor a highest mode need be where a member's band peaks. The other methods' modes are matched to those. Anharmonicity, which these values lack, lowers a stretch of H by about 4%, or more if it's hydrogen-bonded. Against 31 measured bands of groups on semiconductors, r²SCAN+rVV10's wavenumbers (with anharmonicity for stretches of H, and otherwise harmonic) are a median 0.6% off, or 12 cm⁻¹, with 12 too high. 30 are within 6%, and the worst is 7% off. Of 23 differences of 20 cm⁻¹ or more between like bands, 23 have the right sign, and their median error is 30%. That passed our marks, which were a median of 2.5%, nine in ten within 6%, four signs in five, and differences to 50%."], "members": [{"member": "SiHCl₃(g) → SiHCl₂* + Cl*", "note": "Here it's the highest heavy-atom stretch of Cl on Si.", "r²SCAN+rVV10": 566.0, "rev-vdW-DF2": 542.0, "PBEsol": 555.0}, {"member": "SiH₂Cl₂(g) → SiHCl₂* + H*", "note": "Here it's the highest heavy-atom stretch of Cl on Si.", "r²SCAN+rVV10": 557.0, "rev-vdW-DF2": 532.0, "PBEsol": 546.0}, {"member": "SiH₂Cl₂(g) → SiH₂Cl* + Cl*", "note": "Here it's the highest heavy-atom stretch of Cl on Si.", "r²SCAN+rVV10": 543.0, "rev-vdW-DF2": 519.0, "PBEsol": 533.0}], "agreement": {"margin": 10.0, "all methods": {"on_each_member's_sign": {"agree": 3, "disagree": 0}, "on_each_pair's_order": {"agree": 2, "disagree": 0, "too_close_to_tell": 1}}, "rev-vdW-DF2 against r²SCAN+rVV10": {"on_each_member's_sign": {"agree": 3, "disagree": 0}, "on_each_pair's_order": {"agree": 2, "disagree": 0, "too_close_to_tell": 1}, "mean_difference": -24.3, "mean_absolute_difference_as_percent_of_the_mean_size": 4.4, "mean_absolute_difference_in_changes_between_members_as_percent_of_their_mean_size": 4.3}, "PBEsol against r²SCAN+rVV10": {"on_each_member's_sign": {"agree": 3, "disagree": 0}, "on_each_pair's_order": {"agree": 2, "disagree": 0, "too_close_to_tell": 1}, "mean_difference": -10.7, "mean_absolute_difference_as_percent_of_the_mean_size": 1.9, "mean_absolute_difference_in_changes_between_members_as_percent_of_their_mean_size": 4.3}}}]}